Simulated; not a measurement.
{"formula": "C12H12BrNO5", "space_group": "P2_1", "property": "relaxed structure and formation energy", "method": {"name": "r²SCAN+rVV10", "program": "dft", "known_error": "On molecular and organic crystals with hydrogen in our tests, none with a Hubbard U, it put 14 formation energies 0.1 eV per atom below their measured enthalpies, and made volumes 5% too small, on average. Its competing phases and elements may have used any of our builds. Put on one zero, their energies agreed within 0.13 meV per atom in nine of ten, but about one magnetic run in fifty ended in another state."}, "notes": ["The hull is built from a list of measured and predicted phases of these elements, in the same method. Most of those were relaxed by a learned potential and then loosely by DFT, which in a few left the potential's cell as it was.", "The formation energy leaves out zero-point energy, which matters with so much hydrogen.", "The cohesive energy is relative to free atoms, and not to free molecules.", "An organic compound can lie far above the hull and still keep, since its bonds change only over high barriers.", "The groups are judged by their atoms' distances, and leave out bonds to metals.", "A label such as C1 counts that element's sites, in the structure's order.", "The formation energy is relative to graphite, H₂ molecules, O₂ molecules, N₂ molecules and solid Br₂.", "Our list of phases has no other structure of this formula, so none was compared.", "In a crystal of molecules, the gap in r²SCAN+rVV10 was typically 35 to 45% narrower than by G₀W₀ in our tests."], "structure": {"cell": {"a": 11.19, "b": 5.263, "c": 11.081, "beta": 108.09}, "sites": [["C", "2a", 0.0217, -0.0173, 0.179], ["C", "2a", 0.0737, 0.2087, 0.2366], ["C", "2a", 0.0776, 0.8449, 0.1038], ["C", "2a", 0.1338, 0.8543, 0.5393], ["C", "2a", 0.1852, 0.2938, 0.2208], ["C", "2a", 0.1877, 0.9338, 0.087], ["C", "2a", 0.2288, 0.7208, 0.4903], ["C", "2a", 0.245, 0.1571, 0.1473], ["C", "2a", 0.3616, 0.2322, 0.127], ["C", "2a", 0.4052, 0.9809, 0.5798], ["C", "2a", 0.4538, 0.3813, 0.1996], ["C", "2a", 0.4637, 0.5, 0.3252], ["H", "2a", 0.0272, 0.3189, 0.2914], ["H", "2a", 0.0343, 0.6719, 0.0581], ["H", "2a", 0.0393, 0.8131, 0.4763], ["H", "2a", 0.1413, 0.7875, 0.6345], ["H", "2a", 0.1479, 0.0592, 0.5422], ["H", "2a", 0.216, 0.5156, 0.4855], ["H", "2a", 0.2233, 0.4736, 0.2624], ["H", "2a", 0.2291, 0.7947, 0.3984], ["H", "2a", 0.2319, 0.8288, 0.028], ["H", "2a", 0.3778, 0.1528, 0.043], ["H", "2a", 0.4043, 0.3875, 0.3673], ["H", "2a", 0.4974, 0.8595, 0.3474], ["O", "2a", 0.3558, 0.7515, 0.578], ["O", "2a", 0.3565, 0.1567, 0.5118], ["O", "2a", 0.3691, 0.1051, 0.7928], ["O", "2a", 0.4227, 0.755, 0.3157], ["O", "2a", 0.4292, 0.8175, 0.9392], ["N", "2a", 0.4418, 0.9356, 0.8486], ["Br", "2a", 0.1314, 0.3596, 0.8037]], "relaxed_in": "r²SCAN+rVV10", "before_relaxation": {"source": "a measured one from the Crystallography Open Database", "space_group": "P2_1", "cell": {"a": 11.277, "b": 5.395, "c": 11.425, "beta": 108.05}, "sites": [["C", "2a", 0.0244, 0, 0.1753], ["C", "2a", 0.0751, 0.2196, 0.2298], ["C", "2a", 0.0807, 0.8656, 0.1045], ["C", "2a", 0.133, 0.8478, 0.5395], ["C", "2a", 0.1856, 0.3032, 0.2154], ["C", "2a", 0.1915, 0.9507, 0.09], ["C", "2a", 0.2306, 0.7207, 0.4951], ["C", "2a", 0.2461, 0.1673, 0.1469], ["C", "2a", 0.3648, 0.2446, 0.1283], ["C", "2a", 0.405, 0.9787, 0.5807], ["C", "2a", 0.4549, 0.3825, 0.2013], ["C", "2a", 0.4645, 0.4943, 0.3246], ["H", "2a", 0.0345, 0.3127, 0.2767], ["H", "2a", 0.044, 0.7161, 0.066], ["H", "2a", 0.0504, 0.8223, 0.4794], ["H", "2a", 0.1342, 0.7779, 0.619], ["H", "2a", 0.1509, 0.0258, 0.5488], ["H", "2a", 0.2117, 0.5413, 0.4844], ["H", "2a", 0.2207, 0.4548, 0.2525], ["H", "2a", 0.2286, 0.7897, 0.4143], ["H", "2a", 0.2302, 0.8595, 0.0407], ["H", "2a", 0.3782, 0.1883, 0.0546], ["H", "2a", 0.4083, 0.3943, 0.3589], ["H", "2a", 0.4839, 0.8453, 0.3253], ["O", "2a", 0.3551, 0.7554, 0.5835], ["O", "2a", 0.3591, 0.1445, 0.5131], ["O", "2a", 0.3724, 0.1171, 0.7931], ["O", "2a", 0.4204, 0.7409, 0.3167], ["O", "2a", 0.4246, 0.8298, 0.9315], ["N", "2a", 0.4399, 0.9455, 0.8453], ["Br", "2a", 0.1289, 0.3812, 0.8089]]}}, "values": {"formation_energy_eV_per_atom": -0.229, "energy_above_hull_meV_per_atom": 368, "cohesive_energy_eV_per_atom": 4.78, "band_gap_eV": 2.45, "gap_is_direct": true, "least_direct_gap_eV": 2.45, "density_g_per_cm3": 1.77, "volume_Å3_per_atom": 10.0, "magnetic_order": "none", "covalent_groups_of_non_metals_per_formula_unit": {"C12H12BrNO5": 1}, "dimensions_of_bonding": 0, "is_polar": true, "nearest_neighbours_Å": {"H–O": 0.97, "C–H": 1.08, "C–O": 1.21, "O–N": 1.23, "C–C": 1.35, "C–Br": 1.9}, "neighbours": {"C1": "2 C at 1.39 Å (121° apart) and 1 Br at 1.90 Å", "C2, C3, C5, C6 and C9": "1 H at 1.08 to 1.09 Å and 2 C at 1.35 to 1.45 Å (C–C–C 119 to 129°)", "C4": "3 H at 1.09 Å and 1 C at 1.51 Å", "C7": "2 H at 1.09 Å (110° apart), 1 O at 1.46 Å and 1 C at 1.51 Å (O–C–C 111°)", "C8": "3 C (2 at 1.40 and 1 at 1.45 Å)", "C10": "2 O at 1.21 and 1.33 Å (126° apart) and 1 C at 1.52 Å", "C11": "2 C at 1.35 and 1.50 Å and 1 N at 1.46 Å", "C12": "1 H at 1.10 Å, 1 O at 1.41 Å and 2 C at 1.50 and 1.52 Å", "H1, H2, H3, H4, H5, H6, H7, H8, H9, H10 and H11": "1 C at 1.08 to 1.10 Å", "H12": "1 O at 0.97 Å, facing 1 O at 2.16 Å (O–H···O 111°)", "O1": "2 C at 1.33 and 1.46 Å (115° apart)", "O2": "1 C at 1.21 Å", "O3 and O5": "1 N at 1.23 to 1.24 Å", "O4": "1 H at 0.97 Å and 1 C at 1.41 Å", "N": "2 O at 1.23 and 1.24 Å (123° apart) and 1 C at 1.46 Å", "Br": "1 C at 1.90 Å"}, "lowest_mixture_of_other_formulas": [{"formula": "H2O", "space_group": "R-3", "share_of_atoms": 0.387, "formation_energy_eV_per_atom": -1.067, "structure_is_from": "the Materials Project"}, {"formula": "C", "share_of_atoms": 0.371}, {"formula": "NH4Br", "space_group": "P-43m", "share_of_atoms": 0.194, "formation_energy_eV_per_atom": -0.6, "structure_is_from": "the Materials Project"}, {"formula": "CO2", "space_group": "Pa-3", "share_of_atoms": 0.048, "formation_energy_eV_per_atom": -1.384, "structure_is_from": "the Materials Project"}], "energy_above_that_mixture_meV_per_atom": 368}, "measured": ["Measured at 200 K: a = 11.277 Å, b = 5.395 Å, c = 11.425 Å and β = 108.05° (The Journal of organic chemistry, 2014; COD 4029996). The relaxed volume is 6.1% smaller. In the measured cell, the relaxed fractional coordinates put every atom but H within 0.12 Å of its measured place, and every H within 0.28 Å. A measured place of H is often rough, above all where it was found with X-rays, which hardly see H and put it too near the atom that it is bonded to."], "notes_on_the_results": {"notes": ["DFT reaches this structure both by itself and after a learned potential has taken the relaxation's first steps. No distortion of lower symmetry was looked for, except any that an order of spins or orbitals brings, so the crystal may be unstable against one.", "Its volume ends 6% smaller than in the measured structure from which it began. The calculation leaves out thermal and zero-point expansion.", "The strongest bonds, judged by their lengths, form separate C₁₂H₁₂O₅NBr groups, and the shortest contact between those is H–O at 2.20 Å. Between atoms other than H it is O–Br at 3.01 Å.", "No moments survive from a start with parallel spins.", "The band gap is direct, at a point near k = (0, 0.42, 0.05). The valence bands are as high at the zone-boundary point k = (0, 0.5, 0), to within 0.01 eV. The conduction bands are as low at a point near k = (0, 0.33, 0.36), to within 0.01 eV. Here k is in the reciprocal axes of the conventional cell."]}, "run_times": {"relaxation_and_ground_state": ["The learned potential PET-MAD, first guess at the structure, which DFT may not use (62 atoms): 47 s on 4 vCPUs (AMD EPYC).", "r²SCAN+rVV10 single point, 2 runs (62 atoms, 16 k-points, spin-polarised): 18 to 23 s each on 16 vCPUs (Intel Xeon).", "r²SCAN+rVV10 relaxation, 3 runs (62 atoms): from 31 s (12 k-points, 12 steps) to 77 s (16 k-points, 17 steps) on 16 vCPUs (Intel Xeon), summing to 2.4 min.", "r²SCAN+rVV10 single point with band energies, 3 runs (62 atoms, 16 k-points): from 19 s (bands at 23 k-points) to 48 s (bands at 61 k-points) on 16 vCPUs (Intel Xeon), summing to 1.9 min.", "Together these used 83 vCPU-minutes."]}}